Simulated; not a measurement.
{"formula": "SrCa2AgN", "space_group": "P4/mmm", "property": "orbital make-up of the electronic states", "method": {"name": "r²SCAN+rVV10, with Löwdin's projections of the states", "program": "our DFT code", "known_error": "In our tests on 61 crystals, our DFT code and VASP agreed within 0.05 eV on a centre and 1 point on a share nine times in ten, but another choice of orbitals often changes a share by 10 to 60% of itself, and typically moves a centre by 0.1 eV, or by 0.3 for an early metal's d and 0.7 for a metal's p."}, "notes": ["Our DFT code projects the states on free atoms' orbitals, made orthogonal by Löwdin's method, and our own script averages over energy, so counts and shares are approximate.", "A shell's centre is the mean energy of the middle 80% of its filled states, over all its element's atoms, and its marks are the means around their 10% and 90% points. Its count includes its share of the bonds, so a formally empty shell has one too.", "What a shell has below the lowest energy that is counted, as in the 2s bands of N, O and F, is left out, so its count can be short.", "Energies are from the Fermi level, and states are counted down to −12 eV. A shell may have gaps between its marks, so its centre is a mean and needn't be a level. Weight in a distant band can pull a mark far out, and the centre too.", "Densities of states are of both spins, and are converged to about 5%, except beside narrow peaks and in dips. Those at the Fermi level are averaged over about 0.1 eV, so beside a steep edge they take in its tail.", "The empty d shells of Sr and Ca are projected on for the shares, and not for the counts.", "The d shells of Sr and Ca are wide enough to take in part of the neighbours' states, so their weight at the Fermi level can be too high."], "caution": "Some of these results are doubtful; see the notes after them.", "structure": {"cell": {"a": 4.831, "c": 5.24}, "sites": [["Sr", "1a", 0, 0, 0], ["Ca", "2e", 0, 0.5, 0.5], ["Ag", "1c", 0.5, 0.5, 0], ["N", "1b", 0, 0, 0.5]], "relaxed_in": "r²SCAN+rVV10", "starting_structure": "a calculated one from the Alexandria database"}, "values": {"filled_shells": {"Ag 4d": {"electrons_per_atom": 9.9, "centre_eV": -4.85, "lower_mark_eV": -4.9, "upper_mark_eV": -4.8}, "N 2p": {"electrons_per_atom": 4.9, "centre_eV": -1.93, "lower_mark_eV": -2.8, "upper_mark_eV": -1.1}}, "states_at_the_fermi_level_per_eV_per_atom": 0.53, "mean_states_per_eV_per_atom_in_ranges_from_the_fermi_level": {"−1.5 to 0 eV": 0.41, "−0.3 to 0 eV": 0.54, "0 to 0.3 eV": 0.59, "0 to 1.5 eV": 0.52}, "shares_at_the_fermi_level_percent": {"Ca 3d": 29, "Sr 4d": 21, "N 2p": 7, "Ag 4d": 1, "the rest": 42}, "states_at_the_fermi_level_per_eV_per_atom_of_its_element": {"Sr 4d": 0.57, "Ca 3d": 0.39, "Ag 4d": 0.019, "N 2p": 0.18}}, "ground_state": {"method": "r²SCAN+rVV10", "program": "our DFT code", "energy_above_hull_meV_per_atom": 92, "magnetic_order": "none"}, "notes_on_the_results": {"notes": ["Within 1.5 eV of the Fermi level the density of states, per eV and atom and averaged over about 0.1 eV, is highest (0.82) at the lower end of that range. Within 1.5 eV of the Fermi level it is lowest (0.14) at −1.00 eV.", "The rest of the states lies in shells that aren't named, such as most elements' outer s, or in no orbital, as between the atoms. At the Fermi level it is so large that the named shells are a poor description. Most metals' empty p shells aren't projected on, so their neighbours' counts and shares take in part of that weight."]}, "run_times": {"this_property": ["Our DFT code, r²SCAN+rVV10 single point with density of states, 2 runs (5 atoms, 448 k-points, 2,548-point k-mesh for the density of states): 14 to 21 s each on 16 vCPUs (Intel Xeon).", "Of these, the runs added for the analysis of the shells (methods run: r²SCAN+rVV10) used 5.6 vCPU-minutes.", "Of these, the runs added for the analysis of the Fermi level (methods run: r²SCAN+rVV10) used 3.7 vCPU-minutes.", "A calculation may also rest on runs that weren't added for it."]}}